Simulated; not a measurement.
{"formula": "Y6C2S", "space_group": "C2/m", "property": "plasma frequency and Fermi velocity", "method": {"name": "r²SCAN", "program": "The DFT code and BoltzTraP2 26.3.1", "known_error": "In our tests on 28 metals, its plasma frequencies missed the measured ones by 13% in the median and were mostly too high, most of all in the magnets Fe and FeSn, at 1.7 and 2.6 times the measured."}, "notes": ["BoltzTraP2 interpolated the bands from 770 irreducible k-points. The sums over the Fermi surface are at 300 K, without spin–orbit coupling. The plasma frequency is Drude's, unscreened. All electrons are taken to have one mean free path λ, which isn't calculated. Correlations that make electrons heavier are left out."], "values": {"plasma_frequency_eV": 2.33, "rms_fermi_velocity_1e5_m_per_s": 3.06, "resistivity_times_mean_free_path_1e-16_ohm_m2": 29.2, "lowest_plasma_frequency_eV": 1.04, "highest_plasma_frequency_eV": 3.32, "resistivity_times_mean_free_path_along_best_axis_1e-16_ohm_m2": 14.9, "resistivity_times_mean_free_path_along_worst_axis_1e-16_ohm_m2": 126}, "structure": {"cell": {"a": 15.976, "b": 3.688, "c": 7.58, "beta": 103.38}, "sites": [["Y", "4i", 0.1704, 0, 0.5627], ["Y", "4i", 0.1733, 0, 0.117], ["Y", "4i", 0.4902, 0, 0.7366], ["C", "4i", 0.3324, 0, 0.6647], ["S", "2a", 0, 0, 0]], "relaxed_in": "r²SCAN", "starting_structure": "a calculated one from the Alexandria database"}, "ground_state": {"method": "r²SCAN", "program": "dft", "energy_above_hull_meV_per_atom": 50, "magnetic_order": "none"}, "notes_on_the_results": {"notes": ["The plasma frequency is 3.32 eV along b, 2.04 at 19° from [101] and 1.04 at 21° from [10−1], with a root mean square of 2.33. On their own k-mesh, these sums have 0.54 states per eV and atom at the Fermi level.", "The resistivity times λ is 14.9 × 10⁻¹⁶ Ω m² along b, 36.1 at 19° from [101] and 126 at 21° from [10−1], with a harmonic mean of 29.2."]}, "run_times": {"this_property": ["r²SCAN single point with band energies, 5 runs (9 atoms, 240 k-points): from 8 s (bands at 112 k-points) to 16 s (bands at 320 k-points) on 16 vCPUs (AMD EPYC), summing to 61 s.", "BoltzTraP2, band interpolation and Boltzmann transport, 3 runs (9 atoms, 6 bands): from 2 s (112 irreducible k-points) to 4 s (770 irreducible k-points) on 4 vCPUs (Intel Xeon), summing to 9 s.", "Together these used 17 vCPU-minutes."]}}